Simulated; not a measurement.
{"formula": "Sr7Ag2Al6F34", "space_group": "C2/m", "property": "electric field gradients and quadrupole couplings", "method": {"name": "r²SCAN", "program": "dft", "known_error": "In our tests on 74 crystals, 83 quadrupole couplings of various elements lay typically 10% from the measured ones, and within 25% four times in five, though small ones can be far off."}, "notes": ["The gradients are for atoms at rest. Vzz is the tensor's principal value of largest size. A coupling is the size of eQVzz/h, for the isotope's tabulated quadrupole moment Q (Stone, IAEA, INDC(NDS)-0833, 2021). A site's number counts its element's sites in the structure's order.", "The remaining notes are on the crystal's structure and ground state.", "r²SCAN puts Cu's and Ag's filled d levels too high, so such a compound's gap is typically 1 to 2 eV too narrow, and can close."], "values": {"sites": {"Ag1": {"Vzz_1e21_V_per_m2": -10.1, "asymmetry": 0.59}, "Ag2": {"Vzz_1e21_V_per_m2": 7.51, "asymmetry": 0.58}, "Sr1": {"Vzz_1e21_V_per_m2": -7.51, "asymmetry": 0.67, "isotope": "87Sr", "quadrupole_coupling_size_MHz": 55.4, "highest_NQR_line_MHz": 8.88}, "Sr2": {"Vzz_1e21_V_per_m2": 1.87, "asymmetry": 0.35, "isotope": "87Sr", "quadrupole_coupling_size_MHz": 13.8, "highest_NQR_line_MHz": 2.27}, "Sr3": {"Vzz_1e21_V_per_m2": -4.48, "asymmetry": 0.77, "isotope": "87Sr", "quadrupole_coupling_size_MHz": 33.1, "highest_NQR_line_MHz": 5.24}, "Al1": {"Vzz_1e21_V_per_m2": -0.85, "asymmetry": 0.05, "Vzz_axis": "towards a neighbouring F", "isotope": "27Al", "quadrupole_coupling_size_MHz": 3.02, "highest_NQR_line_MHz": 0.905}, "Al2": {"Vzz_1e21_V_per_m2": -0.97, "asymmetry": 0.7, "Vzz_axis": "at 13° to its shortest bond (to F)", "isotope": "27Al", "quadrupole_coupling_size_MHz": 3.45, "highest_NQR_line_MHz": 0.958}, "F1": {"Vzz_1e21_V_per_m2": 2.5, "asymmetry": 0.11}, "F2": {"Vzz_1e21_V_per_m2": 6.91, "asymmetry": 0.09}, "F3": {"Vzz_1e21_V_per_m2": 7.0, "asymmetry": 0.04}, "F4": {"Vzz_1e21_V_per_m2": 6.73, "asymmetry": 0.47}, "F5": {"Vzz_1e21_V_per_m2": 5.75, "asymmetry": 0.39}, "F6": {"Vzz_1e21_V_per_m2": 9.72, "asymmetry": 0.05}, "F7": {"Vzz_1e21_V_per_m2": 4.57, "asymmetry": 0.29}, "F8": {"Vzz_1e21_V_per_m2": 5.45, "asymmetry": 0.14}, "F9": {"Vzz_1e21_V_per_m2": 6.9, "asymmetry": 0.54}, "F10": {"Vzz_1e21_V_per_m2": 4.36, "asymmetry": 0.07}}}, "structure": {"cell": {"a": 16.272, "b": 10.982, "c": 7.196, "beta": 101.68}, "sites": [["Ag", "2a", 0, 0, 0], ["Ag", "2c", 0, 0, 0.5], ["Sr", "2b", 0, 0.5, 0], ["Sr", "4i", 0.2392, 0, 0.8727], ["Sr", "8j", 0.146, 0.2045, 0.2991], ["Al", "4i", 0.3307, 0, 0.4532], ["Al", "8j", 0.1126, 0.2603, 0.7986], ["F", "4i", 0.0921, 0, 0.2827], ["F", "4i", 0.2582, 0, 0.2292], ["F", "4i", 0.3974, 0, 0.6852], ["F", "8j", 0.0028, 0.2759, 0.7957], ["F", "8j", 0.1, 0.1558, 0.604], ["F", "8j", 0.1055, 0.3849, 0.6282], ["F", "8j", 0.1227, 0.1329, 0.9623], ["F", "8j", 0.1308, 0.3678, 0.9986], ["F", "8j", 0.2234, 0.2468, 0.8107], ["F", "8j", 0.2313, 0.3846, 0.4591]], "relaxed_in": "r²SCAN", "starting_structure": "a guess, made by putting other elements into another crystal's structure, and relaxing or resizing it with learned potentials"}, "ground_state": {"method": "r²SCAN", "program": "dft", "energy_above_hull_meV_per_atom": 2, "magnetic_order": "none"}, "notes_on_the_results": {"notes": ["By Löwdin's projections, Al1's p orbital along the axis of Vzz holds 0.37 electrons, and the two across it 0.37 each on average; Al2's p orbital along the axis of Vzz holds 0.38 electrons, and the two across it 0.37 each on average. These counts move charge from anions to cations, so they compare only between sites with like neighbours, and to about 0.03 electron. In our tests an imbalance of under 0.2 electron followed the gradient poorly."]}, "run_times": {"this_property": ["r²SCAN single point with electric field gradients (49 atoms, 64 k-points): 29 s on 16 vCPUs (AMD EPYC).", "r²SCAN single point (49 atoms, 64 k-points): 35 s on 16 vCPUs (AMD EPYC).", "Together these used 17 vCPU-minutes."]}}